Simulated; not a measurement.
{"series": "Wet etching of SiF₃–SiH₂BH₃⁻, with 3 further water molecules", "what_changes": "the etchant", "about": "These values are gathered from the members' own records, and the series may have further members that aren't given here. A pair of members is compared in the methods that have both. The methods disagree on it if two put it in opposite orders, each by more than any stated margin, and it's otherwise too close to tell if one is within that margin. Signs are counted likewise. A percentage is null where the mean size is within the margin. Agreement between methods doesn't show that they're right.", "quantities": [{"quantity": "the free energy of the whole reaction with the neutral reagent, between separate molecules with no explicit water at 25 °C, in kJ/mol", "methods_and_checks": ["Each cluster is a free molecule, whose name gives the bond that breaks after a dash, or as atoms 1 and 2 of its SMILES, and one step's rate isn't a film's etch rate. The functionals' values are def2-TZVPD single points by PySCF 2.15.1, in SMD water unless another continuum is named, on B3LYP-D4's structures, which a learned potential proposed, and with B3LYP-D4's vibrations. Any CCSD(T) is Psi4 1.11's DLPNO, with MP2's correction to the basis limit and ωB97M-V's solvation. The separate reactants are the cluster alone, and the etchant with its waters, each at 1 mol/L but for water, which is pure.", "Against eight measured equilibria, ωB97M-V's net reactions are 28 kJ/mol (109%) too favourable for the four in which HF replaces a borate's OH, and 6 (47%) off on average for the rest.", {"for": ["HF"], "about": "Against the NBS tables (Wagman et al., J. Phys. Chem. Ref. Data 11, Suppl. 2, 1982), ωB97M-V in SMD hydrates a lone HF 14 kJ/mol (43%) too weakly, and a water 4 kJ/mol (16%) too strongly, which by itself makes the side with HF too high."}], "members": [{"member": "water", "ωB97M-V": -93.9, "PBE0-D3(BJ)": -78.7, "r²SCAN-D4": -94.9, "LC-ωPBE-D3(BJ)": -83.6, "CCSD(T)": -96.4, "ωB97M-V in C-PCM": -96.3}, {"member": "HF", "ωB97M-V": -105.6, "PBE0-D3(BJ)": -89.4, "r²SCAN-D4": -109.7, "LC-ωPBE-D3(BJ)": -93.1, "CCSD(T)": -110.7, "ωB97M-V in C-PCM": -105.6}, {"member": "H₂O₂, as an oxidant", "ωB97M-V": -524.7, "PBE0-D3(BJ)": -501.2, "r²SCAN-D4": -518.1, "LC-ωPBE-D3(BJ)": -515.6, "CCSD(T)": -538.8, "ωB97M-V in C-PCM": -526.0}, {"member": "peracetic acid, as an oxidant", "ωB97M-V": -528.1, "PBE0-D3(BJ)": -502.2, "r²SCAN-D4": -512.0, "LC-ωPBE-D3(BJ)": -520.0, "CCSD(T)": -539.4, "ωB97M-V in C-PCM": -527.4}], "agreement": {"margin": 4.0, "all methods": {"on_each_member's_sign": {"agree": 4, "disagree": 0}, "on_each_pair's_order": {"agree": 5, "disagree": 1}}, "PBE0-D3(BJ) against ωB97M-V": {"on_each_member's_sign": {"agree": 4, "disagree": 0}, "on_each_pair's_order": {"agree": 5, "disagree": 0, "too_close_to_tell": 1}, "mean_difference": 20.2, "mean_absolute_difference_as_percent_of_the_mean_size": 6.5, "mean_absolute_difference_in_changes_between_members_as_percent_of_their_mean_size": 2.3}, "r²SCAN-D4 against ωB97M-V": {"on_each_member's_sign": {"agree": 4, "disagree": 0}, "on_each_pair's_order": {"agree": 5, "disagree": 0, "too_close_to_tell": 1}, "mean_difference": 4.4, "mean_absolute_difference_as_percent_of_the_mean_size": 2.2, "mean_absolute_difference_in_changes_between_members_as_percent_of_their_mean_size": 4.0}, "LC-ωPBE-D3(BJ) against ωB97M-V": {"on_each_member's_sign": {"agree": 4, "disagree": 0}, "on_each_pair's_order": {"agree": 5, "disagree": 0, "too_close_to_tell": 1}, "mean_difference": 10.0, "mean_absolute_difference_as_percent_of_the_mean_size": 3.2, "mean_absolute_difference_in_changes_between_members_as_percent_of_their_mean_size": 0.8}, "CCSD(T) against ωB97M-V": {"on_each_member's_sign": {"agree": 4, "disagree": 0}, "on_each_pair's_order": {"agree": 5, "disagree": 0, "too_close_to_tell": 1}, "mean_difference": -8.25, "mean_absolute_difference_as_percent_of_the_mean_size": 2.6, "mean_absolute_difference_in_changes_between_members_as_percent_of_their_mean_size": 2.4}, "ωB97M-V in C-PCM against ωB97M-V": {"on_each_member's_sign": {"agree": 4, "disagree": 0}, "on_each_pair's_order": {"agree": 5, "disagree": 0, "too_close_to_tell": 1}, "mean_difference": -0.75, "mean_absolute_difference_as_percent_of_the_mean_size": 0.4, "mean_absolute_difference_in_changes_between_members_as_percent_of_their_mean_size": 0.6}}}, {"quantity": "the free-energy barrier at 25 °C, in kJ/mol, as the largest rise from the separate reactants, their complex or an intermediate", "methods_and_checks": ["Each cluster is a free molecule, whose name gives the bond that breaks after a dash, or as atoms 1 and 2 of its SMILES, and one step's rate isn't a film's etch rate. The functionals' values are def2-TZVPD single points by PySCF 2.15.1, in SMD water unless another continuum is named, on B3LYP-D4's structures, which a learned potential proposed, and with B3LYP-D4's vibrations. Any CCSD(T) is Psi4 1.11's DLPNO, with MP2's correction to the basis limit and ωB97M-V's solvation. The separate reactants are the cluster alone, and the etchant with its waters, each at 1 mol/L but for water, which is pure. Every method's barrier is along the path whose top is the lowest found by ωB97M-V, though it may start from a minimum beside that path, and every method's highest free energy is on that same path, which needn't be the lowest by the other methods. These calculations missed their check against measurements. ωB97M-V's barriers are 13 kJ/mol (17%) off on average for molecules in water, and order 49 of 53 clearly different pairs rightly, but its differences are about as far off as the measured ones are large. Against films' etch rates it's 27 kJ/mol (30%) off for Si, Ge and their compounds, and 44 (54%) too low for metals' oxides. It orders only 24 of 35 clear pairs of films rightly, and wrongly makes nitride faster than silica in dilute HF, and Ge slower than Si in H₂O₂.", {"for": ["OH⁻"], "about": "Water's own path also runs in such a bath, so a barrier above water's doesn't mean that this etchant slows the step."}, {"for": ["H₂O₂, as an oxidant", "HO₂⁻, as an oxidant", "peracetic acid, as an oxidant"], "about": "In our oxidations by peroxides, ωB97M-V is on average 14 kJ/mol (about 12% of the barrier) above CCSD(T) at 100 highest saddles whose O–O is over 1.7 Å, by up to 49, but on average level with it at 292 shorter ones. So a barrier with a long O–O is probably too high, and its choice between two mechanisms with unlike O–O lengths is unreliable."}, {"for": ["H₂O₂, as an oxidant", "HO₂⁻, as an oxidant", "peracetic acid, as an oxidant"], "about": "The products' complex is the lowest oxidised form that was found, which may lie further steps beyond the last saddle."}], "members": [{"member": "OH⁻", "note": "Associative. Its record lists a doubt.", "ωB97M-V": 124.8, "PBE0-D3(BJ)": 118.2, "r²SCAN-D4": 115.3, "LC-ωPBE-D3(BJ)": 139.7, "CCSD(T)": 122.6, "ωB97M-V in C-PCM": 124.2}, {"member": "F⁻", "note": "Associative. Its record lists a doubt.", "ωB97M-V": 131.5, "PBE0-D3(BJ)": 130.3, "r²SCAN-D4": 107.7, "LC-ωPBE-D3(BJ)": 139.1, "CCSD(T)": 140.1, "ωB97M-V in C-PCM": 129.5}, {"member": "H₂O₂, as an oxidant", "note": "Oxidation in several steps.", "ωB97M-V": 91.2, "PBE0-D3(BJ)": 74.1, "r²SCAN-D4": 47.9, "LC-ωPBE-D3(BJ)": 107.5, "CCSD(T)": 92.0, "ωB97M-V in C-PCM": 99.7}, {"member": "HO₂⁻, as an oxidant", "note": "Oxidation in several steps. Its record lists a doubt.", "ωB97M-V": 41.5, "PBE0-D3(BJ)": 43.0, "r²SCAN-D4": 37.6, "LC-ωPBE-D3(BJ)": 62.2, "CCSD(T)": 42.8, "ωB97M-V in C-PCM": 47.3}, {"member": "peracetic acid, as an oxidant", "note": "Oxidation in several steps.", "ωB97M-V": 71.6, "PBE0-D3(BJ)": 56.3, "r²SCAN-D4": 35.2, "LC-ωPBE-D3(BJ)": 84.0, "ωB97M-V in C-PCM": 81.4}], "agreement": {"margin": 4.0, "all methods": {"on_each_member's_sign": {"agree": 5, "disagree": 0}, "on_each_pair's_order": {"agree": 8, "disagree": 1, "too_close_to_tell": 1}}, "PBE0-D3(BJ) against ωB97M-V": {"on_each_member's_sign": {"agree": 5, "disagree": 0}, "on_each_pair's_order": {"agree": 10, "disagree": 0}, "mean_difference": -7.74, "mean_absolute_difference_as_percent_of_the_mean_size": 9.1, "mean_absolute_difference_in_changes_between_members_as_percent_of_their_mean_size": 22.0}, "r²SCAN-D4 against ωB97M-V": {"on_each_member's_sign": {"agree": 5, "disagree": 0}, "on_each_pair's_order": {"agree": 8, "disagree": 1, "too_close_to_tell": 1}, "mean_difference": -23.4, "mean_absolute_difference_as_percent_of_the_mean_size": 25.4, "mean_absolute_difference_in_changes_between_members_as_percent_of_their_mean_size": 45.3}, "LC-ωPBE-D3(BJ) against ωB97M-V": {"on_each_member's_sign": {"agree": 5, "disagree": 0}, "on_each_pair's_order": {"agree": 9, "disagree": 0, "too_close_to_tell": 1}, "mean_difference": 14.4, "mean_absolute_difference_as_percent_of_the_mean_size": 15.6, "mean_absolute_difference_in_changes_between_members_as_percent_of_their_mean_size": 12.9}, "ωB97M-V in C-PCM against ωB97M-V": {"on_each_member's_sign": {"agree": 5, "disagree": 0}, "on_each_pair's_order": {"agree": 10, "disagree": 0}, "mean_difference": 4.3, "mean_absolute_difference_as_percent_of_the_mean_size": 5.8, "mean_absolute_difference_in_changes_between_members_as_percent_of_their_mean_size": 14.0}, "CCSD(T) against ωB97M-V": {"on_each_member's_sign": {"agree": 4, "disagree": 0}, "on_each_pair's_order": {"agree": 6, "disagree": 0}, "mean_difference": 2.12, "mean_absolute_difference_as_percent_of_the_mean_size": 3.3, "mean_absolute_difference_in_changes_between_members_as_percent_of_their_mean_size": 10.8}}}, {"quantity": "the path's highest free energy above the separate reactants at 25 °C, in kJ/mol", "methods_and_checks": ["Each cluster is a free molecule, whose name gives the bond that breaks after a dash, or as atoms 1 and 2 of its SMILES, and one step's rate isn't a film's etch rate. The functionals' values are def2-TZVPD single points by PySCF 2.15.1, in SMD water unless another continuum is named, on B3LYP-D4's structures, which a learned potential proposed, and with B3LYP-D4's vibrations. Any CCSD(T) is Psi4 1.11's DLPNO, with MP2's correction to the basis limit and ωB97M-V's solvation. The separate reactants are the cluster alone, and the etchant with its waters, each at 1 mol/L but for water, which is pure. Every method's barrier is along the path whose top is the lowest found by ωB97M-V, though it may start from a minimum beside that path, and every method's highest free energy is on that same path, which needn't be the lowest by the other methods. These calculations missed their check against measurements. ωB97M-V's barriers are 13 kJ/mol (17%) off on average for molecules in water, and order 49 of 53 clearly different pairs rightly, but its differences are about as far off as the measured ones are large. Against films' etch rates it's 27 kJ/mol (30%) off for Si, Ge and their compounds, and 44 (54%) too low for metals' oxides. It orders only 24 of 35 clear pairs of films rightly, and wrongly makes nitride faster than silica in dilute HF, and Ge slower than Si in H₂O₂.", {"for": ["OH⁻"], "about": "Water's own path also runs in such a bath, so a barrier above water's doesn't mean that this etchant slows the step."}, {"for": ["H₂O₂, as an oxidant", "HO₂⁻, as an oxidant", "peracetic acid, as an oxidant"], "about": "In our oxidations by peroxides, ωB97M-V is on average 14 kJ/mol (about 12% of the barrier) above CCSD(T) at 100 highest saddles whose O–O is over 1.7 Å, by up to 49, but on average level with it at 292 shorter ones. So a barrier with a long O–O is probably too high, and its choice between two mechanisms with unlike O–O lengths is unreliable."}, {"for": ["H₂O₂, as an oxidant", "HO₂⁻, as an oxidant", "peracetic acid, as an oxidant"], "about": "The products' complex is the lowest oxidised form that was found, which may lie further steps beyond the last saddle."}], "members": [{"member": "OH⁻", "ωB97M-V": 93.5, "PBE0-D3(BJ)": 94.5, "r²SCAN-D4": 86.4, "LC-ωPBE-D3(BJ)": 111.3, "CCSD(T)": 94.8, "ωB97M-V in C-PCM": 96.4}, {"member": "F⁻", "ωB97M-V": 131.5, "PBE0-D3(BJ)": 130.3, "r²SCAN-D4": 107.7, "LC-ωPBE-D3(BJ)": 139.1, "CCSD(T)": 140.1, "ωB97M-V in C-PCM": 129.5}, {"member": "H₂O₂, as an oxidant", "ωB97M-V": 91.2, "PBE0-D3(BJ)": 74.1, "r²SCAN-D4": 47.9, "LC-ωPBE-D3(BJ)": 107.5, "CCSD(T)": 92.0, "ωB97M-V in C-PCM": 99.7}, {"member": "HO₂⁻, as an oxidant", "ωB97M-V": 41.5, "PBE0-D3(BJ)": 43.0, "r²SCAN-D4": 37.6, "LC-ωPBE-D3(BJ)": 62.2, "CCSD(T)": 42.8, "ωB97M-V in C-PCM": 47.3}, {"member": "peracetic acid, as an oxidant", "ωB97M-V": 71.6, "PBE0-D3(BJ)": 56.3, "r²SCAN-D4": 35.2, "LC-ωPBE-D3(BJ)": 84.0, "ωB97M-V in C-PCM": 81.4}], "agreement": {"margin": 4.0, "all methods": {"on_each_member's_sign": {"agree": 5, "disagree": 0}, "on_each_pair's_order": {"agree": 8, "disagree": 0, "too_close_to_tell": 2}}, "PBE0-D3(BJ) against ωB97M-V": {"on_each_member's_sign": {"agree": 5, "disagree": 0}, "on_each_pair's_order": {"agree": 9, "disagree": 0, "too_close_to_tell": 1}, "mean_difference": -6.22, "mean_absolute_difference_as_percent_of_the_mean_size": 8.4, "mean_absolute_difference_in_changes_between_members_as_percent_of_their_mean_size": 26.5}, "r²SCAN-D4 against ωB97M-V": {"on_each_member's_sign": {"agree": 5, "disagree": 0}, "on_each_pair's_order": {"agree": 8, "disagree": 0, "too_close_to_tell": 2}, "mean_difference": -22.9, "mean_absolute_difference_as_percent_of_the_mean_size": 26.7, "mean_absolute_difference_in_changes_between_members_as_percent_of_their_mean_size": 53.5}, "LC-ωPBE-D3(BJ) against ωB97M-V": {"on_each_member's_sign": {"agree": 5, "disagree": 0}, "on_each_pair's_order": {"agree": 9, "disagree": 0, "too_close_to_tell": 1}, "mean_difference": 15.0, "mean_absolute_difference_as_percent_of_the_mean_size": 17.4, "mean_absolute_difference_in_changes_between_members_as_percent_of_their_mean_size": 15.7}, "ωB97M-V in C-PCM against ωB97M-V": {"on_each_member's_sign": {"agree": 5, "disagree": 0}, "on_each_pair's_order": {"agree": 9, "disagree": 0, "too_close_to_tell": 1}, "mean_difference": 5.0, "mean_absolute_difference_as_percent_of_the_mean_size": 6.8, "mean_absolute_difference_in_changes_between_members_as_percent_of_their_mean_size": 14.5}, "CCSD(T) against ωB97M-V": {"on_each_member's_sign": {"agree": 4, "disagree": 0}, "on_each_pair's_order": {"agree": 5, "disagree": 0, "too_close_to_tell": 1}, "mean_difference": 3.0, "mean_absolute_difference_as_percent_of_the_mean_size": 3.4, "mean_absolute_difference_in_changes_between_members_as_percent_of_their_mean_size": 8.6}}}]}